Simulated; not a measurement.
{"material": "amorphous As₁₅Ge₉Te₅₆S₂₀", "nominal_atomic_percent": {"As": 15.0, "Ge": 9.0, "S": 20.0, "Te": 56.0}, "how_its_cells_were_made": "A learned potential (a NEP) cooled 6 melts of about 100 atoms (starting temperature 1200 K) at 0.7 K/ps, under 0.3 GPa, and another, PET-MAD, annealed them. VASP, in r²SCAN+rVV10 without spin, then relaxed each glass's atoms and volume at 0 K. The melts were cooled under a load, which was chosen to bring six trial glasses near their measured densities. So fast a quench leaves more disorder than a real glass has, and the composition may really crystallise or unmix.", "cell": "Number 2 of 6. One cell's values scatter about the glass's.", "atoms_in_the_cell": {"As": 16, "Ge": 9, "S": 20, "Te": 57}, "structure": {"method": "A learned potential's quench, last relaxed in r²SCAN+rVV10 by our DFT code.", "cubic_cell_side_angstrom": 15.03, "positions_angstrom": {"As": [[12.6, 0.91, 6.69], [2.27, 7.26, 9.48], [1.29, 6.76, 0.45], [1.6, 0.34, 5.15], [14.26, 14.19, 7.49], [12.46, 9.2, 11.93], [7.68, 6.26, 6.79], [13.52, 8.48, 8.8], [2.4, 8.57, 12.66], [7.17, 1.71, 3.98], [6.53, 10.97, 2.06], [9.04, 5.92, 12.37], [7.75, 4.98, 10.45], [14.27, 1.41, 9.98], [7.95, 1.88, 6.32], [5.54, 5.48, 5.81]], "Ge": [[7.42, 7.36, 3.63], [4.1, 11.16, 11.04], [1.36, 13.0, 14.81], [9.74, 9.2, 1.85], [2.78, 13.73, 11.68], [1.55, 10.08, 14.46], [11.71, 4.34, 14.3], [2.81, 14.66, 8.22], [4.08, 12.04, 7.53]], "S": [[12.89, 2.39, 8.31], [1.92, 12.68, 7.64], [0.89, 8.87, 1.21], [7.61, 8.28, 5.67], [3.17, 7.13, 14.23], [13.72, 14.28, 9.67], [4.51, 9.45, 12.4], [2.46, 0.4, 10.28], [1.82, 14.69, 13.43], [13.93, 10.05, 10.47], [9.43, 7.12, 2.65], [14.9, 11.51, 14.05], [4.92, 14.11, 7.78], [1.94, 11.74, 11.08], [8.52, 10.67, 3.05], [3.1, 11.61, 15.03], [6.68, 5.25, 3.82], [1.94, 1.38, 7.16], [4.93, 13.11, 11.77], [4.86, 10.55, 9.03]], "Te": [[2.89, 5.03, 8.21], [13.21, 7.33, 3.09], [1.57, 9.08, 7.7], [6.88, 14.16, 4.17], [10.83, 12.9, 0.85], [7.22, 11.34, 14.57], [9.66, 1.49, 10.03], [12.81, 1.39, 12.14], [11.09, 9.23, 5.61], [0.25, 11.86, 3.47], [7.96, 12.17, 6.94], [9.88, 4.12, 9.14], [9.46, 10.54, 8.62], [13.99, 7.21, 12.98], [11.95, 6.88, 14.93], [3.14, 1.8, 3.6], [9.67, 2.07, 3.15], [9.76, 14.12, 6.14], [0.78, 5.26, 6.37], [11.25, 7.76, 10.09], [5.64, 8.46, 2.08], [2.87, 3.14, 14.2], [8.19, 11.13, 10.98], [5.91, 3.24, 7.21], [12.95, 11.93, 7.2], [11.74, 12.65, 4.84], [13.47, 4.11, 12.35], [5.39, 1.38, 0.95], [7.07, 7.2, 9.19], [11.68, 12.66, 13.25], [12.71, 5.2, 4.81], [0.07, 3.1, 0.68], [9.48, 13.42, 11.84], [7.02, 0.78, 9.82], [14.25, 1.41, 4.59], [14.81, 6.48, 9.93], [0.78, 3.96, 3.31], [13.88, 9.08, 5.14], [5.97, 2.04, 12.05], [4.88, 11.08, 5.29], [5.3, 4.17, 15.01], [4.35, 14.3, 2.99], [7.19, 6.85, 14.01], [11.3, 6.74, 6.78], [12.09, 10.14, 1.5], [0.56, 14.17, 1.93], [9.54, 0.48, 0.3], [2.67, 10.43, 3.7], [7.01, 14.8, 14.41], [9.84, 3.56, 5.58], [1.83, 7.61, 5.21], [4.88, 4.4, 10.96], [2.18, 4.14, 11.67], [8.85, 9.12, 14.32], [2.7, 5.94, 2.57], [12.35, 2.73, 1.22], [9.35, 3.59, 13.55]]}}, "density": {"method": "The volume that VASP's r²SCAN+rVV10 gave after the learned potential's quench.", "known_error": "It was about 4% under the measured density in 32 chalcogenide glasses and films.", "g_per_cm3": 4.78}, "thermal_conductivity": {"method": "Calculated by the harmonic theory of Allen and Feldman, in r²SCAN+rVV10 without spin, by our plane-wave PAW DFT code. That relaxed the cell's atoms again at its volume, to 0.003 eV/Å, and found its force constants by perturbation theory, at 300 eV and Γ. They were interpolated to 4×4×4 wavevectors. The long-ranged forces of the Born charges are left out in this cell, where the filled and empty levels at that k-point, which may be a defect's, lie within 0.5 eV, and the levels there are smeared by 0.05 eV. A mode's diffusivity sums its couplings to the others by the heat flux, and we gave that sum's delta function a Gaussian's standard deviation of 0.33 meV, which is four spacings of the lower half of the modes. The modes have Bose–Einstein statistics, and the structure is frozen at every temperature. Anharmonicity, the long free paths of sound waves, any electrons' heat and a film's interfaces are left out.", "known_error": "It usually reads low, and it failed its check on changes. For about 35 chalcogenide glasses and films at room temperature, it gave a median of about 0.75 of the measured value, and 0.6 to 1.15 for eight in ten. Most bulk selenides read about 0.7, as did Ge₂Sb₂Te₅, the best-measured film, while one laboratory's films and two Te-rich glasses mostly read high. It followed the changes among bulk Ge–Ga–Se glasses, but among like tellurides it did worse than assuming none. Other temperatures are unchecked, and many such glasses soften or crystallise below 600 K.", "at_300_k_w_per_m_k": 0.124, "along_x_y_and_z_at_300_k_w_per_m_k": [0.0978, 0.125, 0.149], "by_temperature_w_per_m_k": {"100 K": 0.117, "150 K": 0.121, "200 K": 0.123, "250 K": 0.124, "300 K": 0.124, "400 K": 0.124, "500 K": 0.125, "600 K": 0.125}}, "run_times": ["r²SCAN+rVV10 relaxation, perturbation theory and Allen–Feldman sums in our DFT code (102 atoms): 2,705 s on 16 vCPUs (AMD EPYC)."]}